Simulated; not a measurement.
{"molecule": "BCl(NMe3)", "what": "The cross section and rate for the ionisation of chloro(trimethylamine)boron by electrons, with its polarisability, in the gas", "formula": "C3H9BClN", "ligands": {"NMe3": "trimethylamine"}, "about": "Each species is calculated as one molecule in vacuum, in its lowest form found. Molecules are chosen to fill series, and some have never been made.", "series": ["The ions of MCl(NMe3), in the gas", "The ions of B(NMe3)X, in the gas", "The ions of BClL (L neutral), in the gas", "The ions of BClₙ(NMe3), in the gas"], "method": {"structure": "The lowest form found of the neutral, a singlet, from starts that the learned potential OrbMol-v2 proposed. It was relaxed in ωB97X-D3(BJ), in PySCF.", "cross_section": "The binary-encounter-Bethe (BEB) model of Kim and Rudd (Phys. Rev. A 50, 3954), a formula with no fitted constant, on the binding and kinetic energies of Hartree–Fock orbitals from PySCF 2.15.1. Those are in def2-TZVP. The level with the largest share (99%) of the orbital that ωB97X-D3(BJ)'s ion lacks is moved to ωB97M-V's vertical ionisation energy, as is any that lies above that, and the others keep Hartree–Fock's energies, which are often too deep. The rates depend strongly on those levels, so they're rougher than the peak. It's the total over all the ions that a collision gives, but leaves out excitation followed by autoionisation. Orbitals of like energies are listed together. Atoms beyond Ne have that basis uncontracted, and SBKJC core potentials, after Huo and Kim (Chem. Phys. Lett. 319, 576). Ionisation from those cores is left out.", "on_G₀W₀'s_levels": "The same sum, on ωB97X-D3(BJ)'s orbitals in that basis, with their binding energies from PySCF's G₀W₀ (density-fitted, by analytic continuation), and with no level moved. Each estimates a band of the photoelectron spectrum, without spin–orbit coupling, though beyond about 20 eV a real band often breaks up into satellites. Levels that DFT puts deeper than 40 eV only keep DFT's energies, and are marked so. A level's make-up is Löwdin's, in the free atoms' orbitals.", "dipole_and_polarisability": "ωB97M-V without its VV10 term, in PySCF, with all electrons in x2c-TZVPPall and diffuse functions. The polarisability is the electronic part alone, from the dipole in small static fields."}, "checks_against_measurements": ["On 13 measured peak cross sections of main-group molecules (etchants, CO2 and halides of Si, Ga, Ge and Sn), BEB on Hartree–Fock's levels is off by a mean of 1.54 Å² (20.6%), and it misses the limits that were set beforehand (20% in values, 50% in their differences, and 85% of those with the right sign). Its mean signed error is -9.8%, and its largest is 3.71 Å². Its differences between related molecules are 38% off, and 10 of the 11 that are clearly not zero have the right sign. On those 13, BEB on G₀W₀'s levels is off by 22.7%, and misses the limits too. On 7 more (alcohols, oxides of nitrogen and C2H2), which are too few to judge, the two are off by 12.5% and 20.6%, or 16.1% and 19.5% with a rough value for SiMe4.", "The rates, and the cross sections away from the peak, aren't checked.", "On 240 measured photoelectron bands up to 20 eV, of 50 small closed-shell molecules with no metal (matched in order), G₀W₀ is off by a mean of 0.24 eV (1.6%) and at most 1.0 eV, which passes the limit of 3% that was set beforehand. On 58 measured first bands of closed shells, many with heavy atoms, G₀W₀ is off by a mean of 0.15 eV (1.3%) and at most 0.5 eV, which passes the limit of 3% that was set beforehand. Radicals' aren't checked.", "On 16 measured polarisabilities (of hydrides, halides, three metallocenes and OsO4), ωB97M-V is off by a mean of 0.31 Å³ (3.6%), which passes the limit of 6% that was set beforehand, as do its trends. It had no case like this one, so this counts as unchecked."], "vertical_ionisation_energy_eV": {"ωB97M-V": 6.79, "PBE0-D3(BJ)": 6.54, "r²SCAN-D4": 6.44, "B2GP-PLYP-D3(BJ)": 6.59, "CCSD(T)": 6.82}, "Hartree–Fock_orbitals_[binding_eV,kinetic_eV,electrons]": [[7.1, 25.9, 2, "moved to the ionisation energy"], [12.0, 26.0, 2], [12.1, 22.8, 2], [13.3, 33.7, 2], [14.9, 34.9, 4], [15.2, 30.1, 2], [15.8, 27.8, 2], [16.3, 27.5, 4], [18.5, 31.6, 4], [20.0, 29.3, 2], [23.7, 38.0, 2], [27.1, 36.9, 4], [29.2, 15.6, 2], [35.4, 46.5, 2], [207.8, 297.2, 2], [307.1, 435.9, 6], [425.9, 602.0, 2]], "BEB_cross_section_Å²": {"8 eV": 0.467, "10 eV": 1.21, "12 eV": 1.82, "15 eV": 3.17, "20 eV": 6.3, "30 eV": 11.1, "50 eV": 15.1, "70 eV": 15.9, "100 eV": 15.3, "200 eV": 12.0, "500 eV": 6.95, "1000 eV": 4.19}, "its_peak": {"eV": 72, "Å²": 15.9}, "BEB_rate_coefficient_for_Maxwellian_electrons_m³_per_s": {"kT = 2 eV": {"value": 1.3e-15, "with_the_methods'_highest_and_lowest_ionisation_energies": [1.3e-15, 1.7e-15]}, "kT = 3 eV": {"value": 6.1e-15, "with_the_methods'_highest_and_lowest_ionisation_energies": [6.1e-15, 7.2e-15]}, "kT = 5 eV": {"value": 2.8e-14, "with_the_methods'_highest_and_lowest_ionisation_energies": [2.8e-14, 3.1e-14]}, "kT = 10 eV": {"value": 1.2e-13, "with_the_methods'_highest_and_lowest_ionisation_energies": [1.2e-13, 1.3e-13]}}, "on_G₀W₀'s_levels": {"G₀W₀_levels_[binding_eV,kinetic_eV,electrons,make-up]": [[6.8, 27.3, 2, "42% B 2s, 36% B 2p"], [11.2, 26.5, 2, "84% Cl 3p"], [11.5, 23.1, 2, "89% Cl 3p"], [12.4, 34.5, 2, "31% Cl 3p, 26% N 2p"], [14.1, 34.5, 4, "52% C 2p, 31% H 1s"], [14.4, 31.9, 2, "56% C 2p, 37% H 1s"], [14.8, 28.4, 2, "30% Cl 3p, 29% C 2p"], [15.3, 27.9, 4, "53% C 2p, 31% H 1s"], [17.2, 32.6, 4, "47% C 2p, 23% N 2p"], [18.2, 29.6, 2, "35% C 2p, 30% N 2p"], [21.3, 38.7, 2, "34% H 1s, 25% C 2s"], [24.1, 38.0, 4, "46% C 2s, 29% H 1s"], [24.6, 16.0, 2, "76% Cl 3s"], [30.3, 47.2, 2, "45% N 2s, 22% C 2s"], [187.3, 296.6, 2, "100% B 1s", "DFT's"], [281.1, 435.5, 6, "99% C 1s", "DFT's"], [394.7, 601.4, 2, "100% N 1s", "DFT's"]], "BEB_cross_section_Å²": {"8 eV": 0.425, "10 eV": 1.13, "12 eV": 1.85, "15 eV": 3.5, "20 eV": 7.19, "30 eV": 12.6, "50 eV": 16.8, "70 eV": 17.5, "100 eV": 16.8, "200 eV": 13.0, "500 eV": 7.51, "1000 eV": 4.52}, "its_peak": {"eV": 70, "Å²": 17.5}, "BEB_rate_coefficient_for_Maxwellian_electrons_m³_per_s": {"kT = 2 eV": 1.3e-15, "kT = 3 eV": 6.4e-15, "kT = 5 eV": 3e-14, "kT = 10 eV": 1.3e-13}, "agreement": "Its first level, at 6.84 eV, is 1% above ωB97M-V's vertical ionisation energy. Its peak is 10% above that on Hartree–Fock's levels, and its rate at kT = 3 eV is 4% above theirs."}, "in_ωB97M-V": {"dipole_moment_D": 6.16, "mean_polarisability_Å³": 13.0}, "atoms_in_ωB97X-D3(BJ)_Å": "B 0.000 0.000 0.000; Cl -1.550 -0.606 -0.745; C -1.461 1.115 1.870; N -0.500 1.442 0.792; C -1.075 2.412 -0.167; C 0.735 2.006 1.386; H -2.406 0.782 1.426; H -1.628 1.997 2.507; H -1.041 0.297 2.474; H -2.029 2.029 -0.545; H -0.376 2.528 -1.008; H -1.224 3.386 0.326; H 0.498 2.937 1.928; H 1.173 1.262 2.062; H 1.457 2.198 0.582", "run_times": ["ωB97X-D3(BJ) relaxations of a neutral species, with its vibrations, and its single points in four functionals and with spin–orbit coupling, and its ions at that structure, its Hartree–Fock orbitals and its dipole in small fields, in PySCF (15 atoms): 433 s on 8 vCPUs (AMD EPYC).", "ωB97X-D3(BJ) single points of a neutral and its cation, with the neutral's Hartree–Fock orbitals and G0W0 levels, in PySCF (15 atoms): 103 s on 4 vCPUs (AMD EPYC)."]}